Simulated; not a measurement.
{"formula": "LiAgBr2", "space_group": "P3m1", "property": "electric field gradients and quadrupole couplings", "method": {"name": "r²SCAN+rVV10", "program": "dft", "known_error": "In our tests on 74 crystals, 83 quadrupole couplings of various elements lay typically 10% from the measured ones, and within 25% four times in five, though small ones can be far off."}, "notes": ["The gradients are for atoms at rest. Vzz is the tensor's principal value of largest size. A coupling is the size of eQVzz/h, for the isotope's tabulated quadrupole moment Q (Stone, IAEA, INDC(NDS)-0833, 2021). A site's number counts its element's sites in the structure's order.", "The remaining notes are on the crystal's structure and ground state.", "r²SCAN+rVV10 puts Cu's and Ag's filled d levels too high, so such a compound's gap is typically 1 to 2 eV too narrow, and can close."], "structure": {"cell": {"a": 4.219, "c": 7.006}, "sites": [["Li", "1a", 0, 0, 0], ["Ag", "1b", "1/3", "2/3", 0.4797], ["Br", "1a", 0, 0, 0.6419], ["Br", "1b", "1/3", "2/3", 0.102]], "relaxed_in": "r²SCAN+rVV10", "starting_structure": "a calculated one from the Open Quantum Materials Database"}, "values": {"sites": {"Li": {"Vzz_1e21_V_per_m2": 0.006, "asymmetry": 0.0, "isotope": "7Li", "quadrupole_coupling_size_MHz": 0.0056, "highest_NQR_line_MHz": 0.0028}, "Ag": {"Vzz_1e21_V_per_m2": -2.14, "asymmetry": 0.0}, "Br1": {"Vzz_1e21_V_per_m2": -1.4, "asymmetry": 0.0, "Vzz_axis": "along c (towards a neighbouring Li)", "isotope": "79Br", "quadrupole_coupling_size_MHz": 10.5, "highest_NQR_line_MHz": 5.24}, "Br2": {"Vzz_1e21_V_per_m2": 7.57, "asymmetry": 0.0, "Vzz_axis": "along c (towards a neighbouring Ag)", "isotope": "79Br", "quadrupole_coupling_size_MHz": 56.5, "highest_NQR_line_MHz": 28.2}}}, "ground_state": {"method": "r²SCAN+rVV10", "program": "dft", "energy_above_hull_meV_per_atom": 50, "magnetic_order": "none"}, "notes_on_the_results": {"notes": ["By Löwdin's projections, Br1's p orbital along the axis of Vzz holds 1.89 electrons, and the two across it 1.87 each on average; Br2's p orbital along the axis of Vzz holds 1.86 electrons, and the two across it 1.92 each on average. These counts move charge from anions to cations, so they compare only between sites with like neighbours, and to about 0.03 electron. In our tests an imbalance of under 0.2 electron followed the gradient poorly."]}, "run_times": {"this_property": ["r²SCAN+rVV10 single point with electric field gradients (4 atoms, 450 k-points): 11 s on 4 vCPUs (Intel Xeon).", "r²SCAN+rVV10 single point (4 atoms, 450 k-points): 17 s on 4 vCPUs (Intel Xeon).", "Together these used 1.9 vCPU-minutes."]}}